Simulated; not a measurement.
{"formula": "ScCo2", "space_group": "P6_3/mmc", "property": "electric field gradients and quadrupole couplings", "method": {"name": "r²SCAN", "program": "dft", "known_error": "In our tests on 74 crystals, none a known magnet or with a U, 83 quadrupole couplings lay typically 10% from the measured ones, but small ones can be far off, and in four salts with nearly degenerate d orbitals Fe's Mössbauer splittings were mostly 1.6 to 3 times too large."}, "notes": ["The gradients are for atoms at rest. Vzz is the tensor's principal value of largest size. A coupling is the size of eQVzz/h, for the isotope's tabulated quadrupole moment Q (Stone, IAEA, INDC(NDS)-0833, 2021). A site's number counts its element's sites in the structure's order.", "The gradients are those of the magnetic state, whose order, uneven filling of the orbitals or slight distortion can give a site a gradient or an asymmetry that the structure's symmetry forbids. Where it makes a site's atoms differ, the largest is given. An NQR line leaves out the hyperfine field of that order, which would split it.", "The remaining notes are on the crystal's structure and ground state.", "r²SCAN can give a metal moments that are too large, or that the real one lacks, and can choose the wrong order."], "caution": "Some of these results are doubtful; see the notes after them.", "structure": {"cell": {"a": 4.847, "c": 8.111}, "sites": [["Sc", "4f", "1/3", "2/3", 0.0634], ["Co", "2a", 0, 0, 0], ["Co", "6h", 0.8326, 0.6652, 0.25]], "relaxed_in": "r²SCAN", "starting_structure": "a calculated one from the Open Quantum Materials Database"}, "values": {"sites": {"Sc": {"Vzz_1e21_V_per_m2": -0.3, "asymmetry": 0.0, "Vzz_axis": "along c (towards a neighbouring Sc)", "isotope": "45Sc", "quadrupole_coupling_size_MHz": 1.58, "highest_NQR_line_MHz": 0.338}, "Co1": {"Vzz_1e21_V_per_m2": -4.62, "asymmetry": 0.0, "isotope": "59Co", "quadrupole_coupling_size_MHz": 46.9, "highest_NQR_line_MHz": 10.1}, "Co2": {"Vzz_1e21_V_per_m2": -2.19, "asymmetry": 0.07, "isotope": "59Co", "quadrupole_coupling_size_MHz": 22.3, "highest_NQR_line_MHz": 4.77}}}, "ground_state": {"method": "r²SCAN", "program": "dft", "energy_above_hull_meV_per_atom": 0, "magnetic_order": "ferromagnetic"}, "notes_on_the_results": {"notes": ["At Sc, a coarser mesh of k-points changes the gradient by 8%.", "At Co1 and Co2, a coarser mesh of k-points may change the gradient by up to a quarter, or by 0.04 × 10²¹ V/m² where it is small."]}, "run_times": {"this_property": ["r²SCAN single point with electric field gradients, 2 runs (12 atoms, spin-polarised): 14 s (600 k-points) and 65 s (1,352 k-points) on 16 vCPUs."]}}